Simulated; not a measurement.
{"formula": "MgIn4Bi3", "space_group": "P-1", "property": "orbital make-up of the electronic states", "method": {"name": "r²SCAN+rVV10, with Löwdin's projections of the states", "program": "our DFT code", "known_error": "In our tests on 61 crystals, our DFT code and VASP agreed within 0.05 eV on a centre and 1 point on a share nine times in ten, but another choice of orbitals often changes a share by 10 to 60% of itself, and typically moves a centre by 0.1 eV, or by 0.3 for an early metal's d and 0.7 for a metal's p."}, "notes": ["Our DFT code projects the states on free atoms' orbitals, made orthogonal by Löwdin's method, and our own script averages over energy, so counts and shares are approximate.", "A shell's centre is the mean energy of the middle 80% of its filled states, over all its element's atoms, and its marks are the means around their 10% and 90% points. Its count includes its share of the bonds, so a formally empty shell has one too.", "Energies are from the Fermi level, and states are counted down to −17 eV. A shell may have gaps between its marks, so its centre is a mean and needn't be a level. Weight in a distant band can pull a mark far out, and the centre too.", "Densities of states are of both spins, and are converged to about 5%, except beside narrow peaks and in dips. Those at the Fermi level are averaged over about 0.1 eV, so beside a steep edge they take in its tail.", "The rest of the states lies in shells that aren't named, such as most elements' outer s, or in no orbital, as between the atoms. Most metals' empty p shells aren't projected on, so their neighbours' counts and shares take in part of that weight.", "These states are calculated without spin–orbit coupling, which would split Bi 6p and In 5p."], "caution": "The crystal's structure or ground state is in some doubt; see the notes after the results.", "values": {"filled_shells": {"In 5s": {"electrons_per_atom": 1.4, "centre_eV": -4.93, "lower_mark_eV": -8.0, "upper_mark_eV": -1.2}, "In 5p": {"electrons_per_atom": 1.8, "centre_eV": null, "lower_mark_eV": null, "upper_mark_eV": -0.8}, "Bi 6s": {"electrons_per_atom": 1.8, "centre_eV": -10.74, "lower_mark_eV": -11.9, "upper_mark_eV": -5.1}, "Bi 6p": {"electrons_per_atom": 3.3, "centre_eV": -2.65, "lower_mark_eV": -6.1, "upper_mark_eV": -0.6}}, "states_at_the_fermi_level_per_eV_per_atom": 0.36, "mean_states_per_eV_per_atom_in_ranges_from_the_fermi_level": {"−1.5 to 0 eV": 0.48, "−0.3 to 0 eV": 0.37, "0 to 0.3 eV": 0.35, "0 to 1.5 eV": 0.42}, "shares_at_the_fermi_level_percent": {"Bi 6p": 44, "In 5p": 29, "In 5s": 18, "Bi 6s": 4, "the rest": 5}, "states_at_the_fermi_level_per_eV_per_atom_of_its_element": {"In 5s": 0.13, "In 5p": 0.21, "Bi 6s": 0.034, "Bi 6p": 0.42}}, "structure": {"cell": {"a": 6.1, "b": 7.137, "c": 11.609, "alpha": 91.35, "beta": 89.63, "gamma": 114.28}, "sites": [["Mg", "2i", 0.0286, 0.0097, 0.2539], ["In", "2i", -0.0139, 0.4452, 0.2019], ["In", "2i", 0.3915, 0.301, 0.9353], ["In", "2i", 0.4589, 0.9922, 0.7484], ["In", "2i", 0.3327, 0.1923, 0.5254], ["Bi", "2i", 0.1318, 0.736, 0.4287], ["Bi", "2i", 0.1644, 0.8204, 0.0422], ["Bi", "2i", 0.5335, 0.5835, 0.7125]], "relaxed_in": "r²SCAN+rVV10", "starting_structure": "a calculated one from the Alexandria database"}, "ground_state": {"method": "r²SCAN+rVV10", "program": "our DFT code", "energy_above_hull_meV_per_atom": 64, "magnetic_order": "none"}, "notes_on_the_results": {"notes": ["Part of In 5p lies far down, among the s bands, which pull its lower mark down to −10.6 eV, and can pull its centre too, which comes out at −3.60 eV, so neither is given as a value.", "Within 1.5 eV of the Fermi level the density of states, per eV and atom and averaged over about 0.1 eV, is highest (0.58) at −1.20 eV. Within 1.5 eV of the Fermi level it is lowest (0.36) at +0.05 eV.", "The remaining notes are on the crystal's structure and ground state.", "The crystal's relaxation moved far from the starting structure."]}, "run_times": {"this_property": ["Our DFT code, r²SCAN+rVV10 single point with density of states (16 atoms, 126 k-points, 720-point k-mesh for the density of states): 2.1 min on 16 vCPUs (AMD EPYC)."]}}